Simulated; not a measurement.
{"formula": "HfPdPtCu", "space_group": "I-4m2", "property": "Bader charges", "method": {"name": "r²SCAN, with Bader's analysis of the density", "program": "our DFT code", "known_error": "In our tests on over 100 crystals, our DFT code's and VASP's mean charges of an element differed by 0.01 e in the median, and by about 0.3 e at most, in perchlorates, where our DFT code's match a calculation with all the electrons."}, "notes": ["A Bader charge is not an oxidation state: in a salt it's usually smaller, and in an alloy it also counts how the atoms share the space.", "Our own script averages the atoms' charges, and gives any maximum of the density on a bond between two like atoms of a non-metal or metalloid to those atoms.", "Electrons between the atoms, as in an electride, count as an atom's unless the density has a maximum there.", "The values leave out spin–orbit coupling."], "values": {"mean_charges_e": {"Hf": 1.85, "Pd": -0.61, "Pt": -1.17, "Cu": -0.07}, "mean_basin_volumes_Å3": {"Hf": 12.1, "Pd": 16.8, "Pt": 20.1, "Cu": 12.4}}, "structure": {"cell": {"a": 3.991, "c": 7.715}, "sites": [["Hf", "2a", 0, 0, 0], ["Pd", "2c", 0, 0.5, 0.25], ["Pt", "2d", 0, 0.5, 0.75], ["Cu", "2b", 0, 0, 0.5]], "relaxed_in": "r²SCAN", "starting_structure": "a calculated one from the Open Quantum Materials Database"}, "ground_state": {"method": "r²SCAN", "program": "our DFT code", "energy_above_hull_meV_per_atom": 15, "magnetic_order": "none"}, "run_times": {"this_property": ["Our DFT code, r²SCAN single point with Bader charges (4 atoms, 3,456 k-points): 23 s on 4 vCPUs (AMD EPYC)."]}}